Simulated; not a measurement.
{"defect": "a vacancy of O", "passivant": "2 F", "place": "5.1 Å into the amorphous Al₂O₃ from interface 1, amorphous InGaZnO₄ under amorphous Al₂O₃", "stack": "amorphous Al₂O₃ on amorphous InGaZnO₄", "series": ["the passivants of one O vacancy (at O79, a vacancy of O) in a stack of amorphous Al₂O₃ on amorphous InGaZnO₄, by the passivant", "2 F at the O vacancy of amorphous Al₂O₃ in a stack of amorphous Al₂O₃ on amorphous InGaZnO₄, by its depth at interface 1, amorphous InGaZnO₄ under amorphous Al₂O₃", "2 F, at the vacancy that O79 leaves in a stack of amorphous Al₂O₃ on amorphous InGa₃Zn₂O₈, and in stacks made from the same glass, by the channel's share of In among In and Ga"], "model": "The clean cell has 270 atoms and is 11.0 × 11.0 Å in the plane. It repeats 14 Å of amorphous InGaZnO₄ and 11 Å of amorphous Al₂O₃, with no vacuum. The periodic stack has 14 Å of amorphous InGaZnO₄ and 11 Å of amorphous Al₂O₃, with two abrupt interfaces and no hydrogen. Both glasses were melted and quenched together, with walls to keep their cations from mixing, on the learned potential NEP89, and then annealed on the learned potential PET-MAD, while a restraint kept the layers from polarising along the normal. This one was chosen from 8 that r²SCAN relaxed, by their energies, gaps, built-in fields and odd coordinations. r²SCAN aged it by keeping whichever of 630 local disturbances lowered it, and relaxed its atoms and its period at a fixed area. The disorder of so small a cell leaves a built-in field of about 0.4 V/nm in the amorphous InGaZnO₄, in r²SCAN. It is one model of many possible local structures.", "method": "Plane-wave PAW DFT in our DFT code, with waves that fade out about a cutoff of 510 eV and end at 561, the one k-point (¼, ¼, ¼) and 0.01 eV of Gaussian smearing. The meta-GGA r²SCAN and the screened hybrid HSE06 each relaxed all the atoms, at a fixed lattice. The learned potential PET-MAD, which knows no charge, relaxed 54 starts of the bare defect and 58 with the passivant, and proposed their forms. Rough neutral single points, and then the relaxed states' orbitals, suggested which charges could be stable with the Fermi level between about -0.1 and 4.1 eV on HSE06's scale below. No charge past ±4 was tried, nor past ±2 in a cell that differs from the clean one only by an O atom or an added H. r²SCAN relaxed the likeliest forms, and any that were built by rule, with the charge +2, +1 or 0 when bare and +2, +1 or 0 with the passivant. In each charge that the bare defect or the passivated one held, it also relaxed any new form among the lowest two that another learned potential found from those forms and 32 or more distortions. For the bare and the passivated defect that search had two rounds, whose starts and forms are counted together, repeats included. The second had more and other distortions, and handed up to twice as many forms to r²SCAN. HSE06 relaxed the lowest of them, and further starts. Each charge's lowest state was then solved again with a free spin and a search for lower electronic states. A charge counts only if it stays at the defect, and its periodic images are removed by this study's own solution of Komsa and Pasquarello's model for layered dielectrics. The single points are only of the charges that HSE06 holds. So small a cell can't show a shallow level. A layer's band edges are calculated apart, in the same functional on a k-mesh, and lined up by the potential at its inner atoms. They are the bulk material's, and lack a thin layer's confinement, though a monolayer's are those of the lone sheet. A crystal's have r²SCAN's shift from spin–orbit coupling, which nothing else has, and a glass's lie in the tails of its bands. No energy has vibrations or temperature.", "known_errors": "Against 10 measured activation energies of H₂'s reaction with dangling bonds and of the H's loss, with zero-point terms, HSE06 was 0.35 eV off on average (16% of their size). That missed our marks, but beat predicting no change between like cases. The others' mean misses were: HISS 0.36 eV (17%), r²SCAN 0.39 eV (18%). At the Si and Ge of a channel, its barriers counted from H₂ in the gas were on average 0.33 eV too low (21%), and its energies to free an H atom 0.48 eV too high (18%). Some of the measured barriers count from H₂ dissolved in the oxide, which could move that first error by 0.1 eV (6%) either way. Those are all in Si, SiGe, SiC or SiO₂, and no other material's, passivant's or step's energy was checked. r²SCAN's anharmonic X–H stretches were on average 2.6% from 12 measured ones, some of them on free surfaces. That failed our check, as it did no better between like cases than predicting no change. Against 10 measured levels of dangling bonds at Si and SiC under SiO₂, HSE06 was 0.58 eV off on average (28% of the gap). That failed our check, as it did no better between like cases than predicting no change. On Si its +1/0 levels were on average 0.31 eV too low (28%), and its 0/−1 levels 0.13 eV too high (12%). On SiC those of a C adatom over a second-layer C, which may not be the measured centre, were 2.01 eV too high (62%). Against 46 measured levels of main-group defects in bulk crystals, placed in the middle of such stacks' channels, HSE06 gave a value for 43, and was 0.13 eV off on average (7% of the gap). That missed our marks, but beat predicting no change between like cases. Against 24 measured levels of transition metals placed likewise, HSE06 was 0.18 eV off on average (13% of the gap). That passed our check. Against 9 measured levels in insulators, which are less surely assigned, HSE06 gave a value for 7, and was 0.54 eV off on average (8% of the insulator's calculated gap), mostly too low. That missed our marks, but beat predicting no change between like cases. Against 36 measured valence offsets at insulators, HSE06 was 0.73 eV off on average (36% of their size), mostly too low. That missed our marks, but beat predicting no change between like cases. HSE06's isotropic hyperfine couplings were a median of 22% from 9 measured ones. That missed our marks, but beat predicting no change between like cases. This stack's HSE06 barrier for holes from amorphous InGaZnO₄ into amorphous Al₂O₃, as a mean over its interfaces, is 1.21 eV (127%) under one laboratory's measurement, and has the opposite sign, so which side's band edge is the higher is probably wrong here. A 4×4 k-mesh moved r²SCAN's formation energies of seven defects by up to 0.03 eV (about 1%) in a stack on Si that is 12 Å wide, and a Si vacancy's by 0.18 eV (about 5%) in one of 11 Å. The search for forms had one round unless the method says two, and it can miss a lower one, above all in a glass. After one round, a harder search put some charge over 0.1 eV lower in r²SCAN in 18 of 70 random defects, by 0.55 eV on average (19% of those formation energies) and up to 1.3. After two, a third round did so in 8 of 50 others, by 0.47 eV on average (23% of those formation energies) and up to 1.0. A state with fewer than two unpaired electrons had our DFT code's light search for lower electronic states, and its standard one lowered none of 180 such states. In 139 defects, VASP's r²SCAN levels on the same structures differed by 0.02 eV on average (0.8% of the first layer's HSE06 gap). In 73 cases drawn at random, a wider search from another seed found a passivated form over 0.1 eV lower in r²SCAN for 21, by up to 3.44 eV (74% of its binding energy). In 69 cases, VASP's r²SCAN binding energy on the same structures differed by 0.03 eV on average (0.5%).", "notes": ["The lone interstitial: In HSE06's charge −1 it brings the new bonds In21–O72, In39–O117, Al150–F271, Al154–O199, Al162–O239 and Al183–F271.", "In HSE06 the valence band of amorphous Al₂O₃ reaches into the gap of amorphous InGaZnO₄, to 0.21 eV, so a level or a Fermi level under that lies in that band.", "Bare: In r²SCAN charge +2 lies 0.55 eV lower, by its relaxation alone, once the defect has moved to a site nearby, which isn't counted here.", "Bare: No vacancy was annealed. An ionic glass can close up around an ionised one, so charge +2 may reach lower forms, which would raise its levels. In two bulk cells of amorphous IGZO, anneals gained 0.5 to 0.9 eV, though much of that may have been the glass's own ageing.", "Bare: The defect may have further levels in its own layer's wider gap, since a charge whose orbital lies in the bands of amorphous InGaZnO₄ can't be kept on it here.", "Bare: At a level outside the gap of amorphous InGaZnO₄, one of the two charges would in time give its carrier to those bands. It stays at the defect here, since this thin cell's gap is wider or its own atoms hold it.", "With the passivant: Other charges were tried only in r²SCAN, which gave none that HSE06 took up. This cell can't show a shallow level.", "With the passivant: The defect may have further levels in its own layer's wider gap, since a charge whose orbital lies in the bands of amorphous InGaZnO₄ can't be kept on it here."], "conventions": "Edges, levels and orbitals count from each functional's own valence edge of amorphous InGaZnO₄, where that layer comes nearest to the bare defect, though a lone interstitial inside that layer counts from the edge at its own place. A built-in field makes that edge vary with depth, which moves any energy that changes the charge. A binding energy is what it takes to remove the passivant, and a reaction energy is negative where passivation gives energy off. An energy at an edge or at mid-gap has the Fermi level there in amorphous InGaZnO₄, and each defect in its lowest held charge. Atoms keep their numbers in the clean stack, added ones follow those, and z runs across the layers. Each near atom is at its periodic image nearest the defect, so a bond may cross the cell's edge. An IAO charge is an atom's charge in our DFT code's intrinsic atomic orbitals.", "band_edges_eV": {"HSE06": {"amorphous InGaZnO₄": {"valence": 0.0, "conduction": 2.62}, "amorphous Al₂O₃": {"valence": 0.21, "conduction": 5.65}}, "HISS": {"amorphous InGaZnO₄": {"valence": 0.0, "conduction": 3.55}, "amorphous Al₂O₃": {"valence": 0.14, "conduction": 6.64}}, "TASK": {"amorphous InGaZnO₄": {"valence": 0.0, "conduction": 2.47}, "amorphous Al₂O₃": {"valence": 0.1, "conduction": 6.22}}, "r²SCAN": {"amorphous InGaZnO₄": {"valence": 0.0, "conduction": 1.51}, "amorphous Al₂O₃": {"valence": 0.18, "conduction": 4.55}}}, "binding_energy_eV": {"against 2 free F atoms": {"with both in charge 0": {"HSE06": 11.83, "HISS": 12.33, "r²SCAN": 12.5}, "at the valence edge": {"HSE06": 4.9, "HISS": 4.08, "r²SCAN": 7.37}, "at mid-gap": {"HSE06": 7.53, "HISS": 7.63, "r²SCAN": 8.88}, "at the conduction edge": {"HSE06": 10.15, "HISS": 11.18, "r²SCAN": 10.39}}, "against 2 separate atoms of interstitial F, as found at one place 4.2 Å into the amorphous Al₂O₃": {"at the valence edge, where HSE06 gives that the charge −1": {"HSE06": 2.61, "r²SCAN": 2.61}, "at mid-gap, where HSE06 gives that the charge −1": {"HSE06": 2.61, "r²SCAN": 2.61}, "at the conduction edge, where HSE06 gives that the charge −1": {"HSE06": 2.61, "r²SCAN": 2.61}}}, "reaction_energy_at_mid-gap_eV": {"exchanging atoms with F₂ molecules": {"HSE06": -5.98, "HISS": -6.33, "r²SCAN": -7.17}, "from 2 HF, giving off H₂": {"HSE06": -0.17, "HISS": -0.25, "r²SCAN": -1.53}}, "effect on the gap of amorphous InGaZnO₄": {"bare, it has the charge +2 across the gap, as a fixed charge or an ionised donor; with the passivant, it is neutral across the gap": ["HSE06", "HISS", "r²SCAN"]}, "lowest_held_charges_as_the_Fermi_level_rises_through_that_gap": {"bare": {"HSE06": ["+2"], "HISS": ["+2"], "TASK": ["+2"], "r²SCAN": ["+2"]}, "passivated": {"HSE06": ["0"], "HISS": ["0"], "r²SCAN": ["0"]}}, "charge_transition_levels_eV": {"bare": {"+2/+1, which are never the lowest together in HSE06": {"HSE06": 3.6, "HISS": 4.19, "TASK": 2.96, "r²SCAN": 2.64}, "+2/0": {"HSE06": 3.46, "HISS": 4.12, "TASK": 2.86, "r²SCAN": 2.57}, "+1/0, which are never the lowest together in HSE06": {"HSE06": 3.32, "HISS": 4.06, "TASK": 2.76, "r²SCAN": 2.5}}, "passivated": "No deep level was found."}, "agreement_of_the_functionals": {"spread_of_the_binding_energy_at_mid-gap": "1.35 eV, or 18% of HSE06's binding energy", "all_give_the_reaction_with_the_elements_one_sign": true, "all_give_one_effect_on_the_gap": true}, "bare_at_mid-gap_in_HSE06": [{"charge": "+2", "net_spin_moment_mu_B": 0, "atoms": [{"atom": "Al154", "bonds_angstrom": {"O205": 1.741, "O215": 1.756, "O210": 1.889, "O98": 1.889, "O62": 1.98}, "iao_charge": 1.31, "iao_charge_in_the_clean_stack": 1.32}, {"atom": "Al161", "bonds_angstrom": {"O255": 1.792, "O217": 1.797, "O244": 1.797, "O71": 1.817}, "bond_angles_degrees": [98.2, 99.2, 106.0, 109.8, 111.7, 131.7], "iao_charge": 1.38, "iao_charge_in_the_clean_stack": 1.35}, {"atom": "Al156", "bonds_angstrom": {"O239": 1.749, "O212": 1.773, "O228": 1.808, "O196": 1.842, "O210": 1.952}, "iao_charge": 1.31, "iao_charge_in_the_clean_stack": 1.3}, {"atom": "Al174", "bonds_angstrom": {"O196": 1.726, "O270": 1.748, "O217": 1.775, "O98": 1.826}, "bond_angles_degrees": [89.4, 103.0, 105.5, 110.1, 118.7, 122.8], "iao_charge": 1.35, "iao_charge_in_the_clean_stack": 1.33}, {"atom": "O82", "bonds_angstrom": {"Al172": 1.905, "Al153": 1.913, "Al171": 1.914, "Al176": 2.204}, "bond_angles_degrees": [86.1, 91.7, 92.4, 93.5, 94.0, 175.8], "iao_charge": -0.87, "iao_charge_in_the_clean_stack": -0.87}, {"atom": "Al149", "bonds_angstrom": {"O105": 1.727, "O204": 1.748, "O130": 1.759, "O134": 1.792}, "bond_angles_degrees": [92.0, 101.2, 105.1, 114.0, 117.3, 126.5], "iao_charge": 1.31, "iao_charge_in_the_clean_stack": 1.29}, {"atom": "O98", "bonds_angstrom": {"Al174": 1.826, "Al154": 1.889, "Al157": 1.971, "Al182": 2.191}, "bond_angles_degrees": [78.6, 84.0, 90.9, 109.4, 120.4, 147.7], "iao_charge": -0.88, "iao_charge_in_the_clean_stack": -0.89}, {"atom": "Al192", "bonds_angstrom": {"O226": 1.739, "O215": 1.83, "O62": 1.851, "O216": 1.877, "O260": 2.029}, "iao_charge": 1.27, "iao_charge_in_the_clean_stack": 1.28}], "distances_across_the_defect_angstrom": {"Al156–Al174": 3.1, "Al154–Al156": 3.18, "Al154–Al174": 3.22, "Al161–Al174": 3.31, "Al154–Al161": 4.21, "Al161–Al156": 4.27}, "new_bonds_angstrom": {"O62–Al154": 1.98, "O82–Al176": 2.2, "Al192–O216": 1.88}, "broken_bonds_angstrom": {"O82–Al149": 2.59, "O98–Al192": 2.67}, "largest_move_of_a_host_atom_angstrom": {"within 5 Å": 0.6, "beyond": 0.29}, "included_correction_for_periodic_images_eV": 0.24}], "passivated_in_HSE06": [{"charge": "0", "net_spin_moment_mu_B": 0, "atoms": [{"atom": "F271", "bonds_angstrom": {"Al154": 1.78, "Al156": 2.011}, "bond_angles_degrees": [97.4], "iao_charge": -0.48}, {"atom": "F272", "bonds_angstrom": {"Al174": 1.76, "Al158": 1.983}, "bond_angles_degrees": [113.3], "iao_charge": -0.49}, {"atom": "Al154", "bonds_angstrom": {"O215": 1.766, "F271": 1.78, "O205": 1.784, "O210": 1.875, "O98": 1.959}, "iao_charge": 1.35, "iao_charge_in_the_clean_stack": 1.32}, {"atom": "Al161", "bonds_angstrom": {"O217": 1.811, "O244": 1.814, "O255": 1.827, "O71": 1.828}, "bond_angles_degrees": [94.9, 97.6, 100.7, 108.6, 109.3, 142.7], "iao_charge": 1.38, "iao_charge_in_the_clean_stack": 1.35}, {"atom": "Al156", "bonds_angstrom": {"O239": 1.805, "O212": 1.806, "O196": 1.822, "O228": 1.844, "F271": 2.011, "O210": 2.031}, "iao_charge": 1.31, "iao_charge_in_the_clean_stack": 1.3}, {"atom": "Al174", "bonds_angstrom": {"O196": 1.728, "F272": 1.76, "O270": 1.776, "O217": 1.798}, "bond_angles_degrees": [94.9, 100.5, 102.0, 108.2, 121.7, 131.5], "iao_charge": 1.4, "iao_charge_in_the_clean_stack": 1.33}, {"atom": "O98", "bonds_angstrom": {"Al157": 1.83, "Al192": 1.858, "Al154": 1.959, "Al182": 2.155}, "bond_angles_degrees": [85.5, 85.9, 87.3, 91.9, 102.9, 168.8], "iao_charge": -0.9, "iao_charge_in_the_clean_stack": -0.89}], "distances_across_the_defect_angstrom": {"Al154–Al156": 2.85, "Al156–Al174": 3.14, "Al161–Al174": 3.24, "Al154–Al174": 3.72, "Al154–Al161": 3.78, "Al161–Al156": 4.07}, "new_bonds_angstrom": {"Al154–F271": 1.78, "Al156–F271": 2.01, "Al158–F272": 1.98, "Al174–F272": 1.76}, "broken_bonds_angstrom": {"O98–Al174": 2.95}, "largest_move_of_a_host_atom_angstrom": {"within 5 Å": 0.95, "beyond": 0.1}, "included_correction_for_periodic_images_eV": 0.0, "near_atoms_angstrom": {"F271": [-0.13, -1.13, -0.77], "Al174": [-0.26, 1.63, -0.11], "O196": [1.25, 1.12, -0.79], "O217": [-1.71, 0.7, 0.39], "Al156": [1.81, -0.61, -0.88], "Al161": [-1.77, -1.0, 1.01], "O212": [1.95, -0.9, 0.9], "F272": [0.41, 2.04, 1.46], "O244": [-0.57, -0.8, 2.36], "Al154": [-0.44, -1.21, -2.52], "O98": [-1.0, 0.65, -2.8], "O210": [1.27, -0.51, -2.83], "O270": [-0.96, 2.86, -1.18], "O71": [-1.79, -2.75, 0.47], "O239": [3.47, 0.09, -1.06], "O228": [2.62, -2.13, -1.53], "O222": [2.03, 0.29, 3.09], "O236": [-1.69, 3.24, 1.39], "O207": [3.33, 1.86, 1.0], "O205": [0.34, -2.78, -2.81], "O255": [-3.45, -1.05, 1.73], "Al157": [-1.2, 2.46, -2.95], "Al182": [0.83, 0.86, -3.91], "O215": [-2.0, -1.57, -3.27], "Al158": [-0.13, 3.84, 2.09], "Al177": [1.54, 1.85, 3.72], "O194": [-0.15, 1.54, 4.22], "O234": [0.22, 4.54, 0.49], "Al192": [-1.91, 0.01, -4.29], "O267": [1.33, 3.55, 3.14]}}], "higher_forms_with_the_passivant": {"charge 0": {"HSE06": [{"eV_higher": 0.13, "net_spin_moment_mu_B": 0, "new_bonds_angstrom": {"In25–O204": 2.41, "In39–O117": 2.23, "Al154–F271": 1.85, "Al154–F272": 1.85, "Al156–F271": 1.9, "Al161–F272": 1.87}, "broken_bonds_angstrom": {"In25–O117": 2.59, "In39–O72": 3.08, "O82–Al171": 2.56}}], "r²SCAN": [{"eV_higher": 0.04, "net_spin_moment_mu_B": 0, "new_bonds_angstrom": {"In25–O204": 2.4, "In39–O117": 2.25, "Al154–F271": 1.86, "Al154–F272": 1.85, "Al156–F271": 1.9, "Al161–F271": 2.19, "Al161–F272": 1.88}, "broken_bonds_angstrom": {"In25–O117": 2.55, "In39–O72": 3.05, "O82–Al171": 2.56}}, {"eV_higher": 0.5, "net_spin_moment_mu_B": 0, "new_bonds_angstrom": {"Al154–F271": 1.79, "Al156–F271": 2.0, "Al158–F272": 1.87, "Al177–F272": 1.95}}, {"eV_higher": 0.56, "net_spin_moment_mu_B": 0, "new_bonds_angstrom": {"Al145–F272": 1.83, "Al154–F271": 1.83, "Al154–F272": 1.87, "Al156–F271": 1.95, "Al183–F272": 1.94, "Al190–O211": 1.96}, "broken_bonds_angstrom": {"Al145–O211": 2.9}}]}}, "charges_tried_and_not_held_with_the_passivant": {"r²SCAN": {"+2": "a hole lay in the stack's own filled states, wholly or in part", "+1": "the charge or a change of bonds went elsewhere in the stack"}}, "run_times": ["r²SCAN relaxation in our DFT code, 42 runs (269 to 271 atoms): 71 to 1,010 s each on 16 vCPUs (AMD EPYC, Intel Xeon).", "search of the defect's forms with the learned potential PET-MAD, 6 runs (269 to 271 atoms): 228 to 638 s each on 16 vCPUs (AMD EPYC, Intel Xeon).", "r²SCAN single point with a search for lower states in our DFT code, 6 runs (269 to 271 atoms): 120 to 349 s each on 16 vCPUs (AMD EPYC, Intel Xeon).", "r²SCAN rough single points on the proposed forms in our DFT code, 14 runs (269 to 271 atoms): 35 to 197 s each on 16 vCPUs (AMD EPYC, Intel Xeon).", "relaxations with a learned potential, and not DFT, 10 runs (269 to 271 atoms): 7 to 15 s each on one shared H100.", "HSE06 relaxation in our DFT code, 5 runs (269 to 271 atoms): 14 to 20 s each on one H200.", "HSE06 single point with a search for lower states in our DFT code, 5 runs (269 to 271 atoms): 35 to 46 s each on one H200.", "HSE06 relaxation in our DFT code (269 atoms): 26 s on one H100.", "HISS single point with a search for lower states in our DFT code, 3 runs (269 to 271 atoms): 55 to 59 s each on one H200.", "HISS single point with a search for lower states in our DFT code, 2 runs (269 to 270 atoms): 52 to 63 s each on one H100.", "TASK single point with a search for lower states in our DFT code, 4 runs (269 to 270 atoms): 129 to 386 s each on 16 vCPUs (AMD EPYC, Intel Xeon).", "HSE06 relaxation in our DFT code (271 atoms): 332 s on 16 vCPUs (AMD EPYC).", "HSE06 single point with a search for lower states in our DFT code (271 atoms): 622 s on 32 vCPUs (AMD EPYC)."]}